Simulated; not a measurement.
{"formula": "ZrMn4Pt15", "space_group": "P4/mmm", "property": "relaxed structure and formation energy", "method": {"name": "r²SCAN", "program": "our DFT code", "known_error": "On magnetic metals in our tests, it missed measured formation enthalpies by 0.08 eV per atom and volumes by 2% on average. Its competing phases and elements may have used any of our builds. Put on one zero, their energies agreed within 0.13 meV per atom in nine of ten, but about one magnetic run in fifty ended in another state."}, "notes": ["A learned potential took the relaxation's first steps, and DFT finished it. No distortion of lower symmetry was looked for, except any that an order of spins or orbitals brings, so the crystal may be unstable against one.", "The values with spin–orbit coupling rest on a further run, with no atom moved and the spins started along c. All the others leave it out. In our tests on six compounds, our DFT code and VASP differed by 0.01 eV per atom on average in the coupling's effect on the formation energy.", "The hull is built from a list of measured and predicted phases of these elements, in the same method. Most of those were relaxed by a learned potential and then loosely by DFT, which in a few left the potential's cell as it was.", "In our tests the cohesive energies of 22 transition metals missed by 0.4 eV per atom on average, and a compound carries its elements' errors in proportion.", "The states at the Fermi level are averaged over about 0.1 eV.", "A label such as Mn1 counts that element's sites, in the structure's order.", "The formation energy is relative to ω-Zr (lower in r²SCAN than its usual form), antiferromagnetic δ-Mn (lower in r²SCAN than its usual form) and fcc Pt.", "Our list of phases has no other structure of this formula, so none was compared.", "r²SCAN can give a metal moments that are too large, or that the real one lacks, and can choose the wrong order."], "structure": {"cell": {"a": 3.936, "c": 19.647}, "sites": [["Zr", "1a", 0, 0, 0], ["Mn", "2g", 0, 0, 0.205], ["Mn", "2g", 0, 0, 0.4012], ["Pt", "1c", 0.5, 0.5, 0], ["Pt", "2e", 0, 0.5, 0.5], ["Pt", "2h", 0.5, 0.5, 0.203], ["Pt", "2h", 0.5, 0.5, 0.4012], ["Pt", "4i", 0, 0.5, 0.1034], ["Pt", "4i", 0, 0.5, 0.3025]], "relaxed_in": "r²SCAN", "before_relaxation": {"source": "a guess, made by putting other elements into a known structure and scaling its cell", "space_group": "P4/mmm", "cell": {"a": 3.951, "c": 19.583}, "sites": [["Zr", "1a", 0, 0, 0], ["Mn", "2g", 0, 0, 0.207], ["Mn", "2g", 0, 0, 0.402], ["Pt", "1c", 0.5, 0.5, 0], ["Pt", "2e", 0, 0.5, 0.5], ["Pt", "2h", 0.5, 0.5, 0.2056], ["Pt", "2h", 0.5, 0.5, 0.4022], ["Pt", "4i", 0, 0.5, 0.1084], ["Pt", "4i", 0, 0.5, 0.3044]]}}, "values": {"formation_energy_eV_per_atom": -0.635, "energy_above_hull_meV_per_atom": 4, "cohesive_energy_eV_per_atom": 5.83, "band_gap_eV": 0.0, "states_at_fermi_level_per_eV_per_atom": 0.7, "unenhanced_sommerfeld_coefficient_mJ_per_K2_per_mol_of_atoms": 1.64, "density_g_per_cm3": 17.66, "volume_Å3_per_atom": 15.22, "magnetic_order": "ferromagnetic", "kind_of_order_is_decided_in_this_method": true, "net_moment_μB_per_formula_unit": 18.6, "formation_energy_with_spin_orbit_eV_per_atom": -0.61, "band_gap_with_spin_orbit_eV": 0.0, "states_at_fermi_level_with_spin_orbit_per_eV_per_atom": 0.73, "dimensions_of_bonding": 3, "is_polar": false, "nearest_neighbours_Å": {"Mn–Pt": 2.75, "Pt–Pt": 2.76, "Zr–Pt": 2.78}, "neighbours": {"Zr": "12 Pt (4 at 2.78 and 8 at 2.83 Å) [cuboctahedron]", "Mn1 and Mn2": "12 Pt at 2.75 to 2.80 Å [cuboctahedron]", "Pt1": "4 Zr at 2.78 Å and 8 Pt at 2.83 Å [cuboctahedron]", "Pt2, Pt3 and Pt4": "4 Mn at 2.76 to 2.78 Å and 8 Pt at 2.76 to 2.78 Å [cuboctahedron]", "Pt5": "8 Pt (6 at 2.78 and 2 at 2.83 Å), 2 Mn at 2.80 Å and 2 Zr at 2.83 Å [cuboctahedron]", "Pt6": "4 Mn (2 at 2.75 and 2 at 2.76 Å) and 8 Pt (2 at 2.76, 2 at 2.77 and 4 at 2.78 Å) [cuboctahedron]"}, "shortest_distances_of_other_pairs_Å": {"Mn–Mn": 3.86, "Zr–Zr": 3.94}, "lowest_mixture_of_other_formulas": [{"formula": "MnPt3", "space_group": "Pm-3m", "share_of_atoms": 0.6, "formation_energy_eV_per_atom": -0.515, "structure_is_from": "the Materials Project"}, {"formula": "ZrMnPt6", "space_group": "P4/mmm", "share_of_atoms": 0.4, "formation_energy_eV_per_atom": -0.826, "structure_is_from": "Alexandria"}], "energy_above_that_mixture_meV_per_atom": 4}, "run_times": {"relaxation_and_ground_state": ["The learned potential PET-OMat, first guess at the structure, which DFT may not use (20 atoms): 7 s on 4 vCPUs (AMD EPYC).", "Our DFT code, r²SCAN single point, 5 runs (20 atoms, spin-polarised): from 21 s to 91 s (both of those: 100 k-points, light settings) on 4 vCPUs, summing to 4.2 min.", "Our DFT code, r²SCAN single point, 27 runs (spin-polarised): from 13 s (20 atoms, 128 k-points, light settings) to 3.6 min (40 atoms, 392 k-points) on 16 vCPUs, summing to 21 min.", "Our DFT code, r²SCAN relaxation (20 atoms, 128 k-points, spin-polarised, 4 steps): 21 s on 16 vCPUs (AMD EPYC).", "Our DFT code, r²SCAN single point with band energies (20 atoms, 784 k-points, bands at 96 k-points, spin-polarised): 2.6 min on 16 vCPUs (Intel Xeon).", "Our DFT code, r²SCAN single point with density of states (20 atoms, 98 k-points, 784-point k-mesh for the density of states, spin-polarised): 58 s on 16 vCPUs (Intel Xeon).", "Our DFT code, r²SCAN+SOC single point with density of states (20 atoms, 98 k-points, 784-point k-mesh for the density of states): 2.8 min on 16 vCPUs (Intel Xeon).", "Together these used 7.7 vCPU-hours."]}}